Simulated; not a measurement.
{"formula": "Bi2(CO3)3", "space_group": "I2_13", "property": "refractive index and optical absorption", "method": {"name": "r²SCAN by independent particles, moved to HSE06's gap, without excitons, local fields, phonons or spin–orbit coupling", "program": "dft", "known_error": "In our tests on 54 crystals with direct gaps over 1.2 eV, it missed the refractive index measured below the gap by 3% on average, while Abbe numbers were about a quarter too high, and absorption near the edge was often only half the measured."}, "notes": ["If p, d or f levels of Bi form a band edge, spin–orbit coupling mixes them, which can brighten a weak or forbidden transition, though not one that parity forbids.", "The onsets share the error of HSE06's gap. In our tests on 56 compounds of Tl, Pb or Bi, HSE06 without spin–orbit coupling missed the measured gap by 0.5 eV on average, and was usually too wide.", "Coordinates of k are in the reciprocal axes of the conventional cell.", "The remaining notes are on the crystal's structure and ground state.", "With spin–orbit coupling a gap in r²SCAN is usually too narrow, so it needn't be nearer the real one than the gap without."], "caution": "Some of these results are doubtful; see the notes after them.", "values": {"refractive_index_at_long_wavelengths": 1.83, "electronic_permittivity": 3.35, "refractive_index_at_589_nm": 1.87, "abbe_number": 29, "onset_of_direct_absorption_at_1_per_μm_eV": 5.26, "onset_above_band_gap_eV": 0.09, "onset_of_direct_absorption_at_10_per_μm_eV": 5.51, "direct_absorption_at_589_nm_per_μm": 0, "efficiency_of_an_ideal_solar_cell_0.5_μm_thick_by_direct_absorption_percent": 0.0}, "structure": {"cell": {"a": 9.42}, "sites": [["Bi", "8a", 0.0311, 0.0311, 0.0311], ["C", "12b", 0.3332, 0, 0.25], ["O", "12b", 0.4684, 0, 0.25], ["O", "24c", 0.0006, 0.1307, 0.2668]], "relaxed_in": "r²SCAN", "starting_structure": "a guess, made by putting other elements into another crystal's structure, and relaxing or resizing it with learned potentials"}, "ground_state": {"method": "r²SCAN", "program": "dft", "energy_above_hull_meV_per_atom": 0, "magnetic_order": "none"}, "notes_on_the_results": {"notes": ["Every transition is moved up by 0.79 eV, which makes the least direct gap 5.19 eV, as in HSE06. The band gap in HSE06 is 5.17 eV, and without phonons nothing is absorbed between the two.", "The transition across r²SCAN's least direct gap, at a point near k = (0.92, 0.06, 0.03), is weak: its Kane energy 2|p|²/m is 0.09 eV, as a mean over polarisations. The first transition at that point whose mean Kane energy is 1 eV or more lies 0.46 eV higher.", "Up to 12 eV, the mean ε₂, smoothed, has peaks of 4.3 at 5.7 eV, 5.3 at 7.2 eV and 5.4 at 9.1 eV.", "Spin–orbit coupling, which is left out, narrows the least direct gap by 0.86 eV, and may move the onsets by as much.", "The remaining notes are on the crystal's structure and ground state.", "Without spin–orbit coupling, a wide gap in r²SCAN of an oxide of Bi is typically within about 10% of the measured edge of absorption."]}, "run_times": {"this_property": ["HSE06 single point with band energies (28 atoms, 3×3×3 k-mesh, bands at 4 k-points): 67 s on 16 vCPUs (AMD EPYC).", "r²SCAN single point with independent-particle optics, 2 runs (28 atoms, 4×4×4 k-mesh): 35 s (1 k-point for the optics, 50 empty bands) and 5.9 min (88 empty bands) on 4 vCPUs (AMD EPYC).", "Together these used 44 vCPU-minutes."]}}